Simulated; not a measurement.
{"formula": "BeSiN2", "space_group": "Pna2_1", "property": "Pockels effect", "method": {"name": "r²SCAN perturbation theory for χ⁽²⁾, the Raman tensors, the Born charges and the vibrations at Γ, in a clamped cell at 0 K and at low optical frequency", "program": "The DFT code for χ⁽²⁾, the Raman tensors and the refractive indices, 0.2.0 for the vibrations, the Born charges and the clamped permittivity, and 0.2.0 for the crystal's structure, with our own scripts for combining those by Veithen, Gonze and Ghosez's formula", "known_error": "In our tests on ten bulk crystals with gaps over 1.5 eV in r²SCAN, a main entry was typically 16% from the measured one and 0.6 to 1.3 times it, but three or four times off against films of AlN and GaN, and other entries were rougher."}, "notes": ["r is in Voigt's notation, with x, y and z along a, b and c. Symmetry gives the entries that aren't listed, and all change sign in the inverted crystal.", "Each largest value is over all polarisations of the light and directions of the field. The field's sense, which isn't given, is the one that makes r positive, and its parts' signs follow that.", "A field E changes the refractive index n by −n³rE/2.", "The remaining notes are on the crystal's structure and ground state.", "The gap in r²SCAN is typically 20 to 30% too narrow, by our tests."], "values": {"largest_r_pm_per_V": 1.11, "largest_n3r_pm_per_V": 10.2, "largest_n3r_over_the_permittivity_along_the_field_pm_per_V": 1.13, "of_the_largest_r": {"light_polarised": "along c", "field": "along c", "electrons_part_pm_per_V": 0.06, "ions_part_pm_per_V": 1.05, "clamped_permittivity_along_the_field": 9.08, "vibrations_that_give_most": [{"frequency_cm-1": 719, "part_pm_per_V": 0.5, "kinetic_energy": "93% on N"}, {"frequency_cm-1": 634, "part_pm_per_V": 0.23, "kinetic_energy": "61% on Be and 38% on N"}, {"frequency_cm-1": 893, "part_pm_per_V": 0.17, "kinetic_energy": "81% on N and 18% on Si"}]}, "r_pm_per_V": {"r33": 1.11, "r13": -0.3, "r23": -0.27, "r51": -0.11, "r42": -0.11}, "electrons_parts_pm_per_V": {"r33": 0.06, "r13": 0.25, "r23": 0.24, "r51": 0.25, "r42": 0.23}, "ions_parts_pm_per_V": {"r33": 1.05, "r13": -0.56, "r23": -0.52, "r51": -0.36, "r42": -0.34}, "refractive_indices_for_light_polarised": {"along a": 2.064, "along b": 2.054, "along c": 2.096}}, "structure": {"cell": {"a": 4.971, "b": 5.741, "c": 4.673}, "sites": [["Be", "4a", 0.083, 0.1252, 0], ["Si", "4a", 0.0851, 0.625, -0.0003], ["N", "4a", 0.0847, 0.1281, 0.3795], ["N", "4a", 0.079, 0.6221, 0.374]], "relaxed_in": "r²SCAN", "starting_structure": "a measured one from the Crystallography Open Database"}, "ground_state": {"method": "r²SCAN", "program": "dft", "energy_above_hull_meV_per_atom": 0, "magnetic_order": "none"}, "notes_on_the_results": {"notes": ["The electrons' response keeps r²SCAN's own gap, which is about 5.8 eV on its k-mesh, though a mesh can miss the band edges. The cell is clamped, as above its acoustic resonances, so the part that a piezoelectric strain adds is left out.", "The product n³r is largest for about the same light and field as r.", "The ratio of n³r to the clamped permittivity along the field is largest for about the same light and field as r.", "The structure was relaxed with older ones. The vibrations and the Born charges have the older ones too."]}, "run_times": {"this_property": ["r²SCAN DFPT Γ-point phonons, permittivity and Born charges with their ground state (16 atoms, 72 k-points, 288-point k-mesh for the field's response in a reduced basis): 1.9 min on 16 vCPUs (AMD EPYC).", "r²SCAN DFPT Raman tensors and χ⁽²⁾ with their ground state (16 atoms, 48 k-points, further k-points of its own for the field's response): 61 s on 16 vCPUs (Intel Xeon).", "Together these used 46 vCPU-minutes."]}}